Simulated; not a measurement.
{"formula": "Na3U2TiS6", "space_group": "C2/m", "property": "magnetic ground state among collinear orders", "method": {"name": "r²SCAN", "program": "dft", "known_error": "On compounds of Ce, Yb and the actinides in our tests, it told rightly whether a magnet has a net moment or is an antiferromagnet in 29 of 41, and gave moments to 30 of 43 that have no magnetic order. Its competing phases and elements may have used any of our builds. Put on one zero, their energies agreed within 0.13 meV per atom in nine of ten, but about one magnetic run in fifty ended in another state."}, "notes": ["The moments are spins alone, and a site's is that within a sphere whose radius is about 0.4 of its atom's shortest bond.", "A label such as S1 counts that element's sites, in the structure's order.", "The values with spin–orbit coupling rest on a further run, with no atom moved and the spins started along c. All the others leave it out. A small change in an actinide's spin doesn't show that the coupling matters little.", "The polarisation is averaged over about 0.1 eV.", "A partly filled 5f shell has several states in r²SCAN, and a calculation can end in one that is up to 0.1 eV per atom above the lowest, with another gap and another ranking of the magnetic orders.", "The moments on uranium are the spins alone, without the orbital moment, which opposes the spin and is usually as large or larger. The real moments on uranium, and their order, may be quite different, or they may vanish.", "Without a U, r²SCAN can turn an insulating sulfide or selenide with moments into a metal, as r²SCAN did GaV₄S₈ in our tests, though most such metals had no gap in HSE06 either.", "r²SCAN can give a metal moments that are too large, or that the real one lacks, and can choose the wrong order."], "caution": "Some of these results are doubtful; see the notes after them.", "values": {"magnetic_order": "ferromagnetic", "kind_of_order_is_decided_in_this_method": false, "net_moment_μB_per_formula_unit": 7.0, "magnetisation_T": 0.31, "site_moments_μB": {"U": 2.32, "Ti": 1.25, "S1": -0.04, "S2": -0.04}, "spin_polarisation_at_fermi_level_percent": 100, "whole_band_gap_of_the_insulating_spin_eV": 3.15, "with_spin_orbit": {"sizes_of_spin_moments_μB": {"U": 2.17, "Ti": 1.27}, "net_spin_moment_μB_per_formula_unit": 6.77}, "without_it_on_the_same_k_points": {"sizes_of_spin_moments_μB": {"U": 2.32, "Ti": 1.25}, "net_spin_moment_μB_per_formula_unit": 7.0}, "list_of_orders": [{"order": "parallel spins", "energy_meV_per_magnetic_atom": 0}, {"order": "spins opposed in none of the U–U pairs at 3.90 Å and all at 7.02 Å", "energy_meV_per_magnetic_atom": 0.6}, {"order": "spins opposed in 1/3 of the U–U pairs at 3.90 Å and 3/4 at 7.02 Å", "energy_meV_per_magnetic_atom": 35}, {"order": "spins opposed in 2/3 of the U–U pairs at 3.90 Å and 3/4 at 7.02 Å", "energy_meV_per_magnetic_atom": 39}, {"order": "spins opposed in all of the U–U pairs at 3.90 Å and half at 7.02 Å", "energy_meV_per_magnetic_atom": 95}]}, "structure": {"cell": {"a": 6.761, "b": 11.718, "c": 7.02, "beta": 108.73}, "sites": [["Na", "2a", 0, 0, 0], ["Na", "4g", 0, 0.3338, 0], ["U", "4h", 0, 0.1669, 0.5], ["Ti", "2d", 0, 0.5, 0.5], ["S", "4i", 0.258, 0, 0.7247], ["S", "8j", 0.2346, 0.3414, 0.7269]], "relaxed_in": "r²SCAN", "starting_structure": "a calculated one from the Alexandria database"}, "ground_state": {"method": "r²SCAN", "program": "dft", "energy_above_hull_meV_per_atom": 27}, "notes_on_the_results": {"notes": ["By their coarse meshes of k-points, the list's energies can be several meV off.", "The magnetic order is undecided, since the lowest states are too close to rank with confidence. One of them has opposed spins and no net moment, and the values are for another.", "This is the lowest state found from 15 collinear starts. The list's distances and energies, per U or Ti atom, are from rougher runs with fewer k-points, on the structure relaxed from parallel spins. With the full k-points, and relaxed only where that promised a gain, the best other state lies 1.2 meV per U or Ti atom higher. The list leaves out further states, from +39 up.", "It is a half-metal, with its gap in the minority spin. r²SCAN puts the filled 5f levels of uranium too high and the empty ones too low, which can close a gap, and then makes its magnetic order and spin polarisation unreliable."]}}